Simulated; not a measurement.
{"formula": "Sc3SiSe2", "space_group": "Immm", "property": "optical response and colour of a metal", "method": {"name": "r²SCAN", "program": "dft", "known_error": "In our tests on 21 metals, its reflectance near 633 nm missed the measured one by 4 percentage points in the median, but by 19 to 28 in copper, TiN and AuAl₂, and in an earlier test by 38 in VN."}, "notes": ["The spectrum is that of independent particles, without local fields or spin–orbit coupling. The free electrons' damping isn't calculated, but taken as 0.1 eV. The transitions between bands are smeared by 0.1 eV, and their lifetimes, which would smooth peaks and dips, are left out.", "A reflectance is a flat surface's at normal incidence, and the colour is that of its mirror reflection in daylight. They and ε are means over polarisations. The film is free-standing and has that mean ε, and the sunlight is AM1.5G. The sphere is far smaller than the wavelength, and a value for a range is a mean over photon energy.", "The lowest plasmon is taken as the first energy at which ε₁ rises through zero with an ε₂ under 2, or under 5 if that zero is sharp. The strongest peak of energy loss can lie far higher. Over 8 eV ε₁ often grazes zero, so the plasmon can be many eV wide, and another zero could have counted. Its energy hasn't been tested against measurement."], "structure": {"cell": {"a": 3.857, "b": 5.446, "c": 11.713}, "sites": [["Sc", "2a", 0, 0, 0], ["Sc", "4i", 0, 0, 0.3441], ["Si", "2d", 0.5, 0, 0.5], ["Se", "4j", 0.5, 0, 0.1694]], "relaxed_in": "r²SCAN", "starting_structure": "a calculated one from the Alexandria database"}, "values": {"unscreened_plasma_energy_of_free_electrons_eV": 3.93, "least_unscreened_plasma_energy_over_polarisations_eV": 3.65, "polarisation_of_plasmon_and_onset": "along b", "lowest_plasmon_eV": 17.81, "interband_onset_eV": null, "reflectance_percent": {"450 nm": 37, "550 nm": 37, "633 nm": 39, "650 nm": 39}, "permittivity_at_633_nm": {"ε1": 6.7, "ε2": 12}, "interband_ε2": {"0.5 eV": 4.1, "0.75 eV": 3.2, "1 eV": 4.3, "1.25 eV": 5.6, "1.5 eV": 7.4, "2 eV": 11, "3 eV": 9.6, "5 eV": 6.0}, "colour_CIELAB": {"L*": 68, "a*": 2, "b*": 0, "C*": 2}, "sunlight_absorbed_by_an_opaque_piece_percent": 59, "daylight_through_a_10_nm_film_percent": 38, "width_of_hyperbolic_range_eV": 0.0, "absorption_of_a_small_sphere_in_water_um2_per_um3": {"400 to 700 nm": 15, "700 to 1350 nm": 9.3}, "mean_interband_ε2_from_800_to_2500_nm": 4.7}, "ground_state": {"method": "r²SCAN", "program": "dft", "energy_above_hull_meV_per_atom": 0, "magnetic_order": "none"}, "notes_on_the_results": {"notes": ["The free electrons' plasma energy is 3.93 eV (3.9 along a, 4.3 along b and 3.7 along c). The plasmon is given for light polarised along b, where the crystal conducts best. That polarisation's ε₁ first rises through zero at 1.13 eV, but with an ε₂ of 5.9 that is too damped to count as a plasmon. The lowest zero that is sharp, or has little loss, is the plasmon at 17.81 eV. By axis, the lowest plasmons are: none under 8 eV (a zero at 1.10 eV is too damped) along a, none under 8 eV (a zero at 1.13 eV is too damped) along b and 0.97 eV along c.", "Up to 8 eV, the mean ε₂ of the transitions between bands has local peaks of 11 at 2.0 eV and 7.2 at 6.1 eV. For light polarised along b, the ε₂ of the transitions between bands is already over 1 at 0.3 eV, the lowest energy that is looked at, so no onset is given. A clear window, in which it stays under 1 just above the plasmon, is looked for only where the plasmon lies under 5 eV.", "At 633 nm, depending on the polarisation, it reflects 37% along a, 39% along b and 41% along c, a contrast of 5 points by the unrounded values.", "Between 0.5 and 5 eV, a small sphere of it in water absorbs with its most prominent peak at 0.91 eV, where its cross-section for each volume is 16 μm² per μm³ and ε is −2.5 + 3.6i for the polarisation that absorbs most. By 5 eV that cross-section has risen further, to 43. The sphere's plasmon needs ε₁ near −3.5 and a small ε₂.", "From 6.20 eV to 6.78 eV, ε₁ is negative for one polarisation and positive for another, and that is the widest of several such stretches. But to count as hyperbolic it has to be larger in size than ε₂ in both, and no such range is 0.05 eV wide. Within that stretch it comes nearest at 6.39 eV, where ε is −0.27 + 6.3i along a, 0.28 + 7.3i along b and 0.35 + 7.4i along c."]}, "run_times": {"this_property": ["r²SCAN single point with independent-particle optics (6 atoms, 480 k-points, 51 empty bands): 24 min on 4 vCPUs (AMD EPYC)."]}}